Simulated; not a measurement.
{"formula": "NaNbS6", "space_group": "Cc", "property": "orbital make-up of the electronic states", "method": {"name": "r²SCAN, with Löwdin's projections of the states", "program": "our DFT code", "known_error": "In our tests on 61 crystals, our DFT code and VASP agreed within 0.05 eV on a centre and 1 point on a share nine times in ten, but another choice of orbitals often changes a share by 10 to 60% of itself, and typically moves a centre by 0.1 eV, or by 0.3 for an early metal's d and 0.7 for a metal's p."}, "notes": ["Our DFT code projects the states on free atoms' orbitals, made orthogonal by Löwdin's method, and our own script averages over energy, so counts and shares are approximate.", "A shell's centre is the mean energy of the middle 80% of its filled states, over all its element's atoms, and its marks are the means around their 10% and 90% points. Its count includes its share of the bonds, so a formally empty shell has one too.", "Energies are from the valence-band top, and states are counted down to −17 eV. A shell may have gaps between its marks, so its centre is a mean and needn't be a level. Weight in a distant band can pull a mark far out, and the centre too.", "The shares of the highest filled and the lowest empty state are means over any states that are degenerate with them. Those within 0.3 eV can differ, since a flatter band nearby can outweigh that state.", "The rest of the states lies in shells that aren't named, such as most elements' outer s, or in no orbital, as between the atoms. Most metals' empty p shells aren't projected on, so their neighbours' counts and shares take in part of that weight.", "The remaining notes are on the crystal's structure and ground state.", "The gap in r²SCAN is typically 20 to 30% too narrow, by our tests."], "values": {"filled_shells": {"Nb 4d": {"electrons_per_atom": 3.9, "centre_eV": null, "lower_mark_eV": null, "upper_mark_eV": -0.9}, "S 3p": {"electrons_per_atom": 4.3, "centre_eV": -3.41, "lower_mark_eV": -7.0, "upper_mark_eV": -0.7}}, "shares_within_0.3_eV_of_the_valence_band_top_percent": {"S 3p": 86, "Nb 4d": 11, "the rest": 4}, "shares_within_0.3_eV_of_the_conduction_band_bottom_percent": {"S 3p": 46, "Nb 4d": 44, "the rest": 10}, "shares_of_the_highest_filled_state_percent": {"S 3p": 85, "Nb 4d": 12, "the rest": 3}, "shares_of_the_lowest_empty_state_percent": {"Nb 4d": 54, "S 3p": 37, "the rest": 9}}, "structure": {"cell": {"a": 7.547, "b": 12.801, "c": 7.237, "beta": 97.36}, "sites": [["Na", "4a", 0, 0.1685, 0], ["Nb", "4a", 0.0086, 0.4862, 0.2526], ["S", "4a", 0.1035, 0.3618, 0.517], ["S", "4a", 0.1598, 0.3907, 0.0101], ["S", "4a", 0.2576, 0.0268, 0.4687], ["S", "4a", 0.3117, 0.1402, 0.2825], ["S", "4a", 0.3347, 0.4707, 0.1999], ["S", "4a", 0.401, 0.1943, 0.826]], "relaxed_in": "r²SCAN", "starting_structure": "a calculated one from the Materials Cloud three-dimensional crystals database, as copied in the data set Massive Atomic Diversity"}, "ground_state": {"method": "r²SCAN", "program": "our DFT code", "energy_above_hull_meV_per_atom": 0, "magnetic_order": "none"}, "notes_on_the_results": {"notes": ["Part of Nb 4d lies far down, among the s bands, which pull its lower mark down to −10.5 eV, and can pull its centre too, which comes out at −3.59 eV, so neither is given as a value."]}, "run_times": {"this_property": ["Our DFT code, r²SCAN single point with density of states (16 atoms, 4×4×4 k-mesh, 648-point k-mesh for the density of states): 47 s on 16 vCPUs (AMD EPYC)."]}}